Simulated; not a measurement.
{"material": "amorphous Si₅₀Al₃₄P₁₆ oxide", "family": "silicate glasses and oxynitrides", "design": {"base": "Si", "second": "Al", "second_percent": 34, "third": "P", "third_percent": 16, "fourth": null, "fourth_percent": 0, "nitrogen": 0}, "nominal_atomic_percent": {"Al": 11.68, "O": 65.64, "P": 5.5, "Si": 17.18}, "method": "The learned potential PET-MAD-S 1.6 cooled 6 melts of about 99 atoms (starting temperature 3900 to 4500 K) at 86 to 99 K/ps, with its pressure corrected to DFT's, to 45% of their starting temperature, and then to 300 K in a few ps. r²SCAN+rVV10 then relaxed each glass's atoms and volume at 0 K. Springs kept the hot anions from pairing. So fast a quench leaves more disorder than a real glass has, and the composition may really crystallise or unmix. VASP then calculated the cells in r²SCAN+rVV10 at one k-point, without spin. A cell counts as relaxed if no force is over 0.15 eV/Å. A learned potential proposes how the ions follow a strain or a field, and directions in which it slides are pinned. That can leave one cell's modulus a fifth too high. The moduli are Voigt's averages, an upper bound. Neighbours are counted within 1.32 times the cation's usual distance to its three nearest anions, and their means are over the cations. The mean bond length averages each kind of bond's median. The formation energy is from the elements' crystals and molecules, whose runs had their own cutoff and k-meshes, with no correction. The electrons' responses are plain r²SCAN's. The spectrum is of independent electrons on a finer mesh, with the empty bands raised by HSE06's shift. Tauc's line is fitted where α is 30,000 to 200,000 per cm, and no gap is given where it ends well below the cells' lowest transitions. The index is at 633 nm, from ε∞ in a finite field, with that spectrum's dispersion.", "check_against_measurements": {"summary": "Against measurements on dense films and bulk glasses of oxides and oxynitrides, this method's mean error, and its root-mean-square error in a change, were: density 1% low and 5% (45 cases); Young's modulus 18% low and 21% (29 cases); index 1% high and 3% (34 cases); dielectric constant κ 3% low and 37% (76 cases); Tauc gap 13% low and 23% (31 cases, and 1 with no value). Over amorphous materials of all sorts, they were 1% high and 2% for 50 bond lengths, and 1% high and 13% for 53 coordination numbers. No formation energy or thermal conductivity was compared.", "properties": {"density": {"bar": "met", "least_change_taken_as_resolved": "12%"}, "Young's modulus": {"bar": "missed, with an error in a change of 21% (23% among films), against a bar of 11% and 64% for predicting no change", "least_change_taken_as_resolved": "26%"}, "refractive index": {"bar": "missed, with an error in a change of 4.1% among films, against a bar of 3.5% and 19% for predicting no change", "least_change_taken_as_resolved": "7%"}, "dielectric constant κ": {"bar": "missed, with an error in a change of 37% (45% among films), against a bar of 15% and 90% for predicting no change", "least_change_taken_as_resolved": "57%"}, "Tauc gap": {"bar": "missed, with an error in a change of 23%, against a bar of 9% and 39% for predicting no change", "least_change_taken_as_resolved": "26%"}, "mean bond length": {"bar": "missed, with an error in a change of 2.7% among films, against a bar of 2% and 22% for predicting no change", "least_change_taken_as_resolved": "4%"}, "mean coordination number": {"bar": "missed, with an error in a change of 13% (15% among films), against a bar of 10% and 69% for predicting no change", "least_change_taken_as_resolved": "17%"}}}, "density_g_per_cm3": {"mean": 2.445, "standard_error": 0.033, "cells": 6}, "youngs_modulus_gpa": {"mean": 74.885, "standard_error": 3.369, "cells": 6}, "refractive_index": {"mean": 1.516, "standard_error": 0.007, "cells": 4}, "static_dielectric_constant": {"mean": 4.779, "standard_error": 0.141, "cells": 4}, "tauc_gap_ev": {"mean": 6.705, "standard_error": 0.14, "cells": 4}, "mean_coordination": {"mean": 4.088, "standard_error": 0.021, "cells": 6}, "mean_bond_length_angstrom": {"mean": 1.659, "standard_error": 0.002, "cells": 6}, "formation_energy_ev_per_atom": {"mean": -2.91, "standard_error": 0.004, "cells": 6}, "reuss_lower_bound_on_youngs_modulus_gpa": 66.556, "neighbours": {"Al": {"O": {"number": 4.217, "median_distance_angstrom": 1.771}}, "O": {"Al": {"number": 0.746, "median_distance_angstrom": 1.771}, "P": {"number": 0.338, "median_distance_angstrom": 1.53}, "Si": {"number": 1.054, "median_distance_angstrom": 1.622}}, "P": {"O": {"number": 4.0, "median_distance_angstrom": 1.53}}, "Si": {"O": {"number": 4.029, "median_distance_angstrom": 1.622}}}, "spectrum": {"note": "Near and below the gap it includes the defect states that so fast a quench leaves.", "photon_energy_ev": [5.7, 6.2, 6.7, 7.2, 7.7, 8.2, 8.7, 9.2, 9.7], "epsilon_2": [0.001, 0.004, 0.023, 0.062, 0.134, 0.251, 0.39, 0.545, 0.798]}, "notes_on_the_results": {"remarks": ["HSE06's highest filled and lowest empty levels at Γ, which may be a defect's, lie 6.00, 5.52, 5.97, 6.10 eV apart in the cells. It puts the six levels on each side of the gap 1.15 eV further apart, on average, than r²SCAN does.", "Tauc's line is fitted to the cells' mean r²SCAN spectrum of independent electrons, raised by that much, where α is 30,000 to 200,000 cm⁻¹. α first reaches 10,000 cm⁻¹ at 7.00 eV and 100,000 cm⁻¹ at 8.75 eV.", "The cells' own indices are 1.507, 1.508, 1.514, 1.537, and those cells' mean density is 2.465 g/cm³."]}, "run_times": ["melt and quench on the learned potential PET-MAD-S 1.6 (with VASP's single points, to correct its pressure), 6 runs (96 to 102 atoms): 3,460 to 9,320 s each on 4 vCPUs (AMD EPYC, Intel Xeon).", "r²SCAN+rVV10 relaxation in VASP, 6 runs (96 to 102 atoms): 373 to 1,017 s each on 16 vCPUs (AMD EPYC).", "r²SCAN response to a field in VASP, 4 runs (96 to 102 atoms): 515 to 1,625 s each on 16 vCPUs (AMD EPYC, Intel Xeon).", "r²SCAN+rVV10 force constants in VASP, 4 runs (96 to 102 atoms): 367 to 770 s each on 16 vCPUs (AMD EPYC, Intel Xeon).", "r²SCAN+rVV10 elastic constants in VASP, 6 runs (96 to 102 atoms): 689 to 1,174 s each on 16 vCPUs (AMD EPYC, Intel Xeon).", "HSE06 levels in VASP, 4 runs (96 to 102 atoms): 126 to 177 s each on 16 vCPUs (AMD EPYC, Intel Xeon).", "r²SCAN optical spectrum in VASP, 4 runs (96 to 102 atoms): 908 to 1,026 s each on 16 vCPUs (AMD EPYC).", "r²SCAN response to a field in VASP (again, by damped steps, as the Born charges had missed their sum rule) (96 atoms): 2,091 s on 16 vCPUs (AMD EPYC)."]}